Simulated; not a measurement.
{"material": "amorphous Al₀.₇Zn₀.₃O₁.₃₅ on GaN", "family": "amorphous insulators on GaN and silicon carbide", "design": {"channel": "GaN", "host": "Al", "guest": "Zn", "share": 0.3, "nitrogen": 0}, "what": "one periodic stack of amorphous Al₀.₇Zn₀.₃O₁.₃₅ and GaN(0001), with two interfaces", "formula": "Al40Ga120Zn17H18N120O86", "method": "Quenched from the melt with the learned potential PET-MAD, and partly relaxed in r²SCAN with the channel's inner planes held. The barriers use this stack's line-up, HSE06 edges for the channel, and dielectric-dependent PBE0 edges for the vibrating glass. The channel is two mirrored halves, whose backs are capped with hydrogen and face each other across a gap.", "check_against_measurements": {"summary": "Barriers for holes were compared with 18 photoemission values from three groups, mostly of simple oxides on GaN. A change of insulator within one group's values was 0.63 eV off, against 1.03 eV for predicting no change, but among the metal oxides alone it was hardly better than predicting no change. Barriers for electrons failed the same check (1.6 eV off, no better than no change), and oxynitrides, the interface's own dipole and the other properties are unchecked.", "properties": {"barrier for holes": {"bar": "missed, with an error in a change of 0.63 eV, where 0.5 was allowed and predicting no change gives 1.03", "least_change_taken_as_resolved": "0.65 eV"}}, "failed": {"barrier for electrons": "an error in a change of 1.63 eV, against a bar of 0.50 and 1.60 for predicting no change"}}, "known_limit": "Against 12 measured cases on GaN and SiC, ten of this method's conduction edges were within about 0.8 eV, as often high as low. MgO's was about 3 eV too low, and that of an oxide of Al and Ti 1.5 eV too high. So a change in the barrier for electrons between insulators was no better than predicting none.", "caveats": ["By our own rule, a cell is partly crystallised if its cations' strongest Bragg peak is over half a perfect crystal's. Glassy ones have 0.15 to 0.4 of it, and some lie between.", "The hybrid's gaps of these glasses can miss those of real films by about 2 eV either way. Silica's is 9.9 eV against a measured 8.9 (Afanas'ev and Stesmans, 2000), and MgO's barriers on GaN are 2.3 eV for holes and 0.1 for electrons, against a measured 1.2 and 2.8 (Supardan and colleagues, 2019)."], "against_photoemission": "This very pair wasn't compared. In the check's Al₂O₃ on GaN, the insulator's conduction edge over the channel's valence edge is 0.13 eV above the median of 3 series of measurements (whose values span 0.8 eV), and the barrier for holes is within 0.1 eV of the median of 2 series of measurements (whose values span 0.8 eV). This design may miss by another amount.", "quench_ps": 14.1, "partly_crystallised": false, "strongest_bragg_peak_of_the_cations": 0.277, "barriers_ev": {"electrons": 1.525, "holes": 1.374}, "r2scan_gap_at_one_k_point_ev": 1.885, "largest_force_left_ev_angstrom": 0.123, "structure_from_learned_potential": {"lattice_angstrom": [[9.567, 5.524, 0.0], [-9.567, 5.524, 0.0], [0.0, 0.0, 48.169]], "sites_fractional": [["Ga", 0.0016, 0.4957, 0.5864], ["Ga", 0.1644, 0.8325, 0.5828], ["Ga", 0.0022, 0.0008, 0.5819], ["Ga", 0.1679, 0.3296, 0.5809], ["Ga", 0.3355, 0.6685, 0.5797], ["Ga", 0.3353, 0.1653, 0.5799], ["Ga", 0.507, 0.5008, 0.5806], ["Ga", 0.6644, 0.8269, 0.5802], ["Ga", 0.5006, 0.9977, 0.5804], ["Ga", 0.6705, 0.3367, 0.5846], ["Ga", 0.8341, 0.6634, 0.5813], ["Ga", 0.8301, 0.157, 0.583], ["N", 0.1637, 0.6628, 0.5701], ["N", 0.3323, 0.9958, 0.5685], ["N", 0.1676, 0.1657, 0.568], ["N", 0.3341, 0.4977, 0.569], ["N", 0.5015, 0.833, 0.5673], ["N", 0.5041, 0.3329, 0.5687], ["N", 0.67, 0.6651, 0.5672], ["N", 0.833, 0.9944, 0.5687], ["N", 0.6689, 0.1684, 0.57], ["N", 0.8389, 0.4974, 0.5703], ["N", 0.9997, 0.8333, 0.569], ["N", 0.9993, 0.3296, 0.5707], ["Ga", 0.1649, 0.6656, 0.5291], ["Ga", 0.3327, 0.9987, 0.5282], ["Ga", 0.1664, 0.1663, 0.5278], ["Ga", 0.3336, 0.4995, 0.5282], ["Ga", 0.5004, 0.8336, 0.5274], ["Ga", 0.5014, 0.3335, 0.5283], ["Ga", 0.6675, 0.6667, 0.5275], ["Ga", 0.8336, 0.9996, 0.5283], ["Ga", 0.6675, 0.1678, 0.5291], ["Ga", 0.8343, 0.499, 0.5293], ["Ga", 0.9999, 0.8335, 0.5286], ["Ga", 0.9995, 0.3335, 0.5293], ["N", 0.0, 0.5, 0.5153], ["N", 0.1667, 0.8333, 0.5153], ["N", 0.0, 0.0, 0.5153], ["N", 0.1667, 0.3333, 0.5153], ["N", 0.3333, 0.6667, 0.5153], ["N", 0.3333, 0.1667, 0.5153], ["N", 0.5, 0.5, 0.5153], ["N", 0.6667, 0.8333, 0.5153], ["N", 0.5, 0.0, 0.5153], ["N", 0.6667, 0.3333, 0.5153], ["N", 0.8333, 0.6667, 0.5153], ["N", 0.8333, 0.1667, 0.5153], ["Ga", 0.0, 0.5, 0.4746], ["Ga", 0.1667, 0.8333, 0.4746], ["Ga", 0.0, 0.0, 0.4746], ["Ga", 0.1667, 0.3333, 0.4746], ["Ga", 0.3333, 0.6667, 0.4746], ["Ga", 0.3333, 0.1667, 0.4746], ["Ga", 0.5, 0.5, 0.4746], ["Ga", 0.6667, 0.8333, 0.4746], ["Ga", 0.5, 0.0, 0.4746], ["Ga", 0.6667, 0.3333, 0.4746], ["Ga", 0.8333, 0.6667, 0.4746], ["Ga", 0.8333, 0.1667, 0.4746], ["N", 0.1667, 0.6667, 0.4614], ["N", 0.3333, 1.0, 0.4614], ["N", 0.1667, 0.1667, 0.4614], ["N", 0.3333, 0.5, 0.4614], ["N", 0.5, 0.8333, 0.4614], ["N", 0.5, 0.3333, 0.4614], ["N", 0.6667, 0.6667, 0.4614], ["N", 0.8333, 1.0, 0.4614], ["N", 0.6667, 0.1667, 0.4614], ["N", 0.8333, 0.5, 0.4614], ["N", 0.0, 0.8333, 0.4614], ["N", 1.0, 0.3333, 0.4614], ["Ga", 0.1667, 0.6667, 0.4207], ["Ga", 0.3333, 1.0, 0.4207], ["Ga", 0.1667, 0.1667, 0.4207], ["Ga", 0.3333, 0.5, 0.4207], ["Ga", 0.5, 0.8333, 0.4207], ["Ga", 0.5, 0.3333, 0.4207], ["Ga", 0.6667, 0.6667, 0.4207], ["Ga", 0.8333, 1.0, 0.4207], ["Ga", 0.6667, 0.1667, 0.4207], ["Ga", 0.8333, 0.5, 0.4207], ["Ga", 0.0, 0.8333, 0.4207], ["Ga", 1.0, 0.3333, 0.4207], ["N", 0.0, 0.5, 0.4074], ["N", 0.1667, 0.8333, 0.4074], ["N", 0.0, 0.0, 0.4074], ["N", 0.1667, 0.3333, 0.4074], ["N", 0.3333, 0.6667, 0.4074], ["N", 0.3333, 0.1667, 0.4074], ["N", 0.5, 0.5, 0.4074], ["N", 0.6667, 0.8333, 0.4074], ["N", 0.5, 0.0, 0.4074], ["N", 0.6667, 0.3333, 0.4074], ["N", 0.8333, 0.6667, 0.4074], ["N", 0.8333, 0.1667, 0.4074], ["Ga", 0.0, 0.5, 0.3668], ["Ga", 0.1667, 0.8333, 0.3668], ["Ga", 0.0, 0.0, 0.3668], ["Ga", 0.1667, 0.3333, 0.3668], ["Ga", 0.3333, 0.6667, 0.3668], ["Ga", 0.3333, 0.1667, 0.3668], ["Ga", 0.5, 0.5, 0.3668], ["Ga", 0.6667, 0.8333, 0.3668], ["Ga", 0.5, 0.0, 0.3668], ["Ga", 0.6667, 0.3333, 0.3668], ["Ga", 0.8333, 0.6667, 0.3668], ["Ga", 0.8333, 0.1667, 0.3668], ["N", 0.1667, 0.6667, 0.3535], ["N", 0.3333, 1.0, 0.3535], ["N", 0.1667, 0.1667, 0.3535], ["N", 0.3333, 0.5, 0.3535], ["N", 0.5, 0.8333, 0.3535], ["N", 0.5, 0.3333, 0.3535], ["N", 0.6667, 0.6667, 0.3535], ["N", 0.8333, 1.0, 0.3535], ["N", 0.6667, 0.1667, 0.3535], ["N", 0.8333, 0.5, 0.3535], ["N", 0.0, 0.8333, 0.3535], ["N", 1.0, 0.3333, 0.3535], ["H", 0.3333, 1.0, 0.3323], ["H", 0.1667, 0.1667, 0.3323], ["H", 0.3333, 0.5, 0.3323], ["H", 0.5, 0.8333, 0.3323], ["H", 0.6667, 0.6667, 0.3323], ["H", 0.6667, 0.1667, 0.3323], ["H", 0.8333, 0.5, 0.3323], ["H", 0.0, 0.8333, 0.3323], ["H", 1.0, 0.3333, 0.3323], ["Ga", 0.9969, 0.5017, 0.9999], ["Ga", 0.1649, 0.8389, 0.0006], ["Ga", 0.9965, 0.0025, 0.0002], ["Ga", 0.1695, 0.3403, 0.001], ["Ga", 0.3348, 0.6688, 1.0], ["Ga", 0.3382, 0.1723, 0.9997], ["Ga", 0.5011, 0.5011, 0.0005], ["Ga", 0.6654, 0.8399, 0.0005], ["Ga", 0.4923, 0.0005, 0.9985], ["Ga", 0.6657, 0.3372, 0.9997], ["Ga", 0.8356, 0.6705, 0.0026], ["Ga", 0.8333, 0.1698, 0.0011], ["N", 0.1659, 0.6686, 0.0116], ["N", 0.3325, 0.0034, 0.014], ["N", 0.1674, 0.1704, 0.0117], ["N", 0.3353, 0.5045, 0.0141], ["N", 0.4973, 0.8371, 0.0132], ["N", 0.5016, 0.3368, 0.0142], ["N", 0.6662, 0.672, 0.0125], ["N", 0.8316, 0.0035, 0.0143], ["N", 0.6628, 0.1664, 0.0115], ["N", 0.833, 0.5004, 0.0145], ["N", 0.0002, 0.8396, 0.0146], ["N", 0.0002, 0.3371, 0.0136], ["Ga", 0.1666, 0.6668, 0.0534], ["Ga", 0.3338, 0.0006, 0.054], ["Ga", 0.1671, 0.1668, 0.0534], ["Ga", 0.3339, 0.5008, 0.0543], ["Ga", 0.4996, 0.8342, 0.0538], ["Ga", 0.5003, 0.3336, 0.0541], ["Ga", 0.6663, 0.6673, 0.0538], ["Ga", 0.8333, 0.0003, 0.0543], ["Ga", 0.6655, 0.1663, 0.0532], ["Ga", 0.8333, 0.4994, 0.0544], ["Ga", 0.0006, 0.8345, 0.0545], ["Ga", 0.0001, 0.334, 0.0541], ["N", 0.0, 0.5, 0.0672], ["N", 0.1667, 0.8333, 0.0672], ["N", 0.0, 0.0, 0.0672], ["N", 0.1667, 0.3333, 0.0672], ["N", 0.3333, 0.6667, 0.0672], ["N", 0.3333, 0.1667, 0.0672], ["N", 0.5, 0.5, 0.0672], ["N", 0.6667, 0.8333, 0.0672], ["N", 0.5, 0.0, 0.0672], ["N", 0.6667, 0.3333, 0.0672], ["N", 0.8333, 0.6667, 0.0672], ["N", 0.8333, 0.1667, 0.0672], ["Ga", 0.0, 0.5, 0.1078], ["Ga", 0.1667, 0.8333, 0.1078], ["Ga", 0.0, 0.0, 0.1078], ["Ga", 0.1667, 0.3333, 0.1078], ["Ga", 0.3333, 0.6667, 0.1078], ["Ga", 0.3333, 0.1667, 0.1078], ["Ga", 0.5, 0.5, 0.1078], ["Ga", 0.6667, 0.8333, 0.1078], ["Ga", 0.5, 0.0, 0.1078], ["Ga", 0.6667, 0.3333, 0.1078], ["Ga", 0.8333, 0.6667, 0.1078], ["Ga", 0.8333, 0.1667, 0.1078], ["N", 0.1667, 0.6667, 0.1211], ["N", 0.3333, 1.0, 0.1211], ["N", 0.1667, 0.1667, 0.1211], ["N", 0.3333, 0.5, 0.1211], ["N", 0.5, 0.8333, 0.1211], ["N", 0.5, 0.3333, 0.1211], ["N", 0.6667, 0.6667, 0.1211], ["N", 0.8333, 1.0, 0.1211], ["N", 0.6667, 0.1667, 0.1211], ["N", 0.8333, 0.5, 0.1211], ["N", 0.0, 0.8333, 0.1211], ["N", 1.0, 0.3333, 0.1211], ["Ga", 0.1667, 0.6667, 0.1618], ["Ga", 0.3333, 1.0, 0.1618], ["Ga", 0.1667, 0.1667, 0.1618], ["Ga", 0.3333, 0.5, 0.1618], ["Ga", 0.5, 0.8333, 0.1618], ["Ga", 0.5, 0.3333, 0.1618], ["Ga", 0.6667, 0.6667, 0.1618], ["Ga", 0.8333, 1.0, 0.1618], ["Ga", 0.6667, 0.1667, 0.1618], ["Ga", 0.8333, 0.5, 0.1618], ["Ga", 0.0, 0.8333, 0.1618], ["Ga", 1.0, 0.3333, 0.1618], ["N", 0.0, 0.5, 0.175], ["N", 0.1667, 0.8333, 0.175], ["N", 0.0, 0.0, 0.175], ["N", 0.1667, 0.3333, 0.175], ["N", 0.3333, 0.6667, 0.175], ["N", 0.3333, 0.1667, 0.175], ["N", 0.5, 0.5, 0.175], ["N", 0.6667, 0.8333, 0.175], ["N", 0.5, 0.0, 0.175], ["N", 0.6667, 0.3333, 0.175], ["N", 0.8333, 0.6667, 0.175], ["N", 0.8333, 0.1667, 0.175], ["Ga", 0.0, 0.5, 0.2157], ["Ga", 0.1667, 0.8333, 0.2157], ["Ga", 0.0, 0.0, 0.2157], ["Ga", 0.1667, 0.3333, 0.2157], ["Ga", 0.3333, 0.6667, 0.2157], ["Ga", 0.3333, 0.1667, 0.2157], ["Ga", 0.5, 0.5, 0.2157], ["Ga", 0.6667, 0.8333, 0.2157], ["Ga", 0.5, 0.0, 0.2157], ["Ga", 0.6667, 0.3333, 0.2157], ["Ga", 0.8333, 0.6667, 0.2157], ["Ga", 0.8333, 0.1667, 0.2157], ["N", 0.1667, 0.6667, 0.229], ["N", 0.3333, 1.0, 0.229], ["N", 0.1667, 0.1667, 0.229], ["N", 0.3333, 0.5, 0.229], ["N", 0.5, 0.8333, 0.229], ["N", 0.5, 0.3333, 0.229], ["N", 0.6667, 0.6667, 0.229], ["N", 0.8333, 1.0, 0.229], ["N", 0.6667, 0.1667, 0.229], ["N", 0.8333, 0.5, 0.229], ["N", 0.0, 0.8333, 0.229], ["N", 1.0, 0.3333, 0.229], ["H", 0.3333, 1.0, 0.2501], ["H", 0.1667, 0.1667, 0.2501], ["H", 0.3333, 0.5, 0.2501], ["H", 0.5, 0.8333, 0.2501], ["H", 0.6667, 0.6667, 0.2501], ["H", 0.6667, 0.1667, 0.2501], ["H", 0.8333, 0.5, 0.2501], ["H", 0.0, 0.8333, 0.2501], ["H", 1.0, 0.3333, 0.2501], ["O", 0.55, 0.3856, 0.9028], ["Al", 0.0764, 0.132, 0.6919], ["Al", 0.588, 0.5739, 0.7014], ["O", 0.2263, 0.1741, 0.6701], ["O", 0.2871, 0.7264, 0.7238], ["Al", 0.6047, 0.8768, 0.6938], ["Al", 0.4259, 0.0555, 0.7949], ["Al", 0.0515, 0.45, 0.8596], ["O", 0.9126, 0.2666, 0.8658], ["O", 0.5221, 0.5303, 0.6184], ["O", 0.1194, 0.674, 0.8375], ["O", 0.6986, 0.1193, 0.7504], ["O", 0.9731, 0.148, 0.6654], ["Zn", 0.983, 0.8272, 0.6365], ["O", 0.6899, 0.9477, 0.8601], ["Al", 0.5031, 0.5047, 0.8912], ["O", 0.2613, 0.1546, 0.7208], ["Al", 0.6765, 0.9884, 0.826], ["Al", 0.0231, 0.6951, 0.8631], ["O", 0.1096, 0.8863, 0.8651], ["O", 0.0667, 0.3092, 0.7753], ["O", 0.5022, 0.244, 0.6659], ["Al", 0.8519, 0.8505, 0.7207], ["O", 0.1671, 0.8732, 0.9635], ["Al", 0.1046, 0.9858, 0.8938], ["Al", 0.3094, 0.8185, 0.6914], ["O", 0.8017, 0.0082, 0.9111], ["O", 0.7939, 0.4735, 0.752], ["O", 0.4973, 0.2047, 0.7709], ["Al", 0.241, 0.1906, 0.8001], ["O", 0.5065, 0.9451, 0.7074], ["O", 0.954, 0.9818, 0.9626], ["Al", 0.4291, 0.2707, 0.743], ["O", 0.3661, 0.1626, 0.82], ["O", 0.4226, 0.9493, 0.7606], ["Al", 0.3155, 0.4456, 0.8369], ["O", 0.4718, 0.4763, 0.963], ["O", 0.0156, 0.4735, 0.6258], ["O", 0.6687, 0.9499, 0.6609], ["Zn", 0.1906, 0.9721, 0.8317], ["O", 0.5126, 0.686, 0.7022], ["Al", 0.8331, 0.5116, 0.9491], ["Al", 0.1706, 0.3021, 0.7481], ["Al", 0.6497, 0.8641, 0.8916], ["Zn", 0.7816, 0.4452, 0.8823], ["O", 0.1748, 0.3888, 0.963], ["O", 0.841, 0.1274, 0.6201], ["O", 0.5002, 0.4253, 0.7217], ["O", 0.8148, 0.6551, 0.6192], ["O", 0.9657, 0.7098, 0.7912], ["O", 0.3582, 0.478, 0.9127], ["Al", 0.5251, 0.8602, 0.6366], ["O", 0.6388, 0.8066, 0.6186], ["O", 0.6577, 0.3346, 0.6227], ["O", 0.0134, 0.9512, 0.7017], ["O", 0.9459, 0.8508, 0.9093], ["O", 0.9082, 0.8973, 0.7544], ["Zn", 0.9733, 0.5441, 0.6611], ["O", 0.374, 0.6716, 0.9611], ["Al", 0.1625, 0.9684, 0.7181], ["O", 0.6797, 0.3685, 0.9621], ["Al", 0.6835, 0.6779, 0.6364], ["O", 0.403, 0.8004, 0.6639], ["O", 0.3516, 0.6779, 0.6184], ["Al", 0.3735, 0.1607, 0.691], ["O", 0.8289, 0.1539, 0.8152], ["O", 0.1811, 0.2819, 0.8214], ["O", 0.8685, 0.6663, 0.9659], ["O", 0.246, 0.021, 0.9147], ["Al", 0.5332, 0.0657, 0.7332], ["O", 0.661, 0.8881, 0.9626], ["O", 0.1366, 0.8141, 0.6207], ["O", 0.9665, 0.4693, 0.9602], ["O", 0.6174, 0.5479, 0.6654], ["O", 0.8454, 0.6471, 0.8642], ["Zn", 0.7077, 0.2866, 0.7689], ["Al", 0.0139, 0.2672, 0.8098], ["Al", 0.3932, 0.6466, 0.7308], ["Zn", 0.8542, 0.1113, 0.7349], ["O", 0.4464, 0.9628, 0.9595], ["O", 0.1866, 0.3222, 0.6218], ["Al", 0.1247, 0.717, 0.804], ["Zn", 0.9916, 0.2934, 0.6375], ["O", 0.3275, 0.1579, 0.6178], ["Zn", 0.239, 0.5192, 0.7804], ["O", 0.3866, 0.556, 0.8078], ["O", 0.1417, 0.8688, 0.7478], ["O", 0.6452, 0.6904, 0.8938], ["O", 0.661, 0.5919, 0.7895], ["O", 0.0189, 0.2929, 0.9152], ["Al", 0.3456, 0.5064, 0.948], ["O", 0.4474, 0.4364, 0.8562], ["O", 0.4967, 0.9851, 0.6187], ["O", 0.7624, 0.6736, 0.713], ["O", 0.6876, 0.3088, 0.8539], ["O", 0.2792, 0.9643, 0.6935], ["O", 0.2708, 0.479, 0.7405], ["O", 0.8143, 0.5583, 0.9161], ["Al", 0.3129, 0.0085, 0.946], ["O", 0.2541, 0.8996, 0.8012], ["O", 0.8695, 0.1778, 0.9626], ["O", 0.2151, 0.4624, 0.8631], ["Al", 0.8093, 0.3043, 0.8293], ["Zn", 0.1937, 0.3338, 0.8942], ["O", 0.7581, 0.9371, 0.7138], ["Al", 0.4934, 0.8402, 0.9461], ["O", 0.0979, 0.0193, 0.7989], ["Al", 0.6472, 0.4039, 0.656], ["O", 0.2929, 0.2692, 0.7671], ["O", 0.8281, 0.8363, 0.6538], ["Al", 0.0062, 0.3387, 0.9484], ["O", 0.5086, 0.8344, 0.9115], ["Al", 0.8089, 0.6925, 0.8964], ["Al", 0.1904, 0.1653, 0.6343], ["O", 0.0443, 0.2055, 0.7222], ["Al", 0.2566, 0.7996, 0.7539], ["O", 0.7719, 0.3964, 0.8027], ["Al", 0.8374, 0.0013, 0.6458], ["O", 0.3756, 0.1722, 0.9625], ["Zn", 0.3474, 0.5071, 0.6281], ["O", 0.1379, 0.6911, 0.6753], ["O", 0.7967, 0.4523, 0.6775], ["O", 0.0032, 0.4103, 0.8237], ["Al", 0.7921, 0.5513, 0.7849], ["O", 0.5003, 0.1894, 0.7188], ["Zn", 0.4881, 0.1435, 0.6327], ["Zn", 0.5118, 0.3398, 0.9408], ["O", 0.1868, 0.6589, 0.7769], ["Zn", 0.9941, 0.8403, 0.947], ["Zn", 0.5807, 0.9192, 0.7739], ["Al", 0.8263, 0.0117, 0.9475], ["O", 0.03, 0.0232, 0.6207], ["Zn", 0.2253, 0.7244, 0.6388], ["Al", 0.9255, 0.1549, 0.89], ["O", 0.6438, 0.847, 0.804], ["O", 0.9997, 0.5422, 0.8813], ["Zn", 0.7887, 0.5082, 0.7151], ["O", 0.498, 0.7187, 0.7604], ["Zn", 0.5193, 0.3085, 0.8455], ["Al", 0.0217, 0.8776, 0.7753], ["O", 0.0759, 0.1285, 0.8854], ["O", 0.5575, 0.037, 0.8112], ["Al", 0.5597, 0.6698, 0.7915]]}, "structure_after_r2scan": {"lattice_angstrom": [[9.567, 5.524, 0.0], [-9.567, 5.524, 0.0], [0.0, 0.0, 48.169]], "sites_fractional": [["Ga", 0.0047, 0.4952, 0.5864], ["Ga", 0.1636, 0.8299, 0.584], ["Ga", 0.0035, 0.0005, 0.5821], ["Ga", 0.1672, 0.3281, 0.5816], ["Ga", 0.3347, 0.6687, 0.5804], ["Ga", 0.3355, 0.1646, 0.5805], ["Ga", 0.5065, 0.5006, 0.5813], ["Ga", 0.6634, 0.8266, 0.581], ["Ga", 0.4999, 0.997, 0.5812], ["Ga", 0.6712, 0.3369, 0.5855], ["Ga", 0.8338, 0.663, 0.5815], ["Ga", 0.8297, 0.1563, 0.5833], ["N", 0.1645, 0.663, 0.5698], ["N", 0.3315, 0.9947, 0.569], ["N", 0.1687, 0.1657, 0.568], ["N", 0.3336, 0.4975, 0.5695], ["N", 0.5013, 0.8329, 0.5676], ["N", 0.5048, 0.333, 0.5692], ["N", 0.6691, 0.6651, 0.5674], ["N", 0.833, 0.9933, 0.569], ["N", 0.6684, 0.168, 0.5704], ["N", 0.8395, 0.4968, 0.5707], ["N", 0.0003, 0.8326, 0.5691], ["N", 0.9989, 0.3272, 0.5705], ["Ga", 0.1651, 0.666, 0.5292], ["Ga", 0.3325, 0.9984, 0.5286], ["Ga", 0.1667, 0.1665, 0.528], ["Ga", 0.3334, 0.4995, 0.5286], ["Ga", 0.5004, 0.8337, 0.5278], ["Ga", 0.5016, 0.3336, 0.5288], ["Ga", 0.6674, 0.6669, 0.5278], ["Ga", 0.8335, 0.9993, 0.5287], ["Ga", 0.6673, 0.1678, 0.5294], ["Ga", 0.8344, 0.4989, 0.5296], ["Ga", 0.0002, 0.8334, 0.5288], ["Ga", 0.9996, 0.3331, 0.5294], ["N", 0.0, 0.5, 0.5153], ["N", 0.1667, 0.8333, 0.5153], ["N", 0.0, 0.0, 0.5153], ["N", 0.1667, 0.3333, 0.5153], ["N", 0.3333, 0.6667, 0.5153], ["N", 0.3333, 0.1667, 0.5153], ["N", 0.5, 0.5, 0.5153], ["N", 0.6667, 0.8333, 0.5153], ["N", 0.5, 0.0, 0.5153], ["N", 0.6667, 0.3333, 0.5153], ["N", 0.8333, 0.6667, 0.5153], ["N", 0.8333, 0.1667, 0.5153], ["Ga", 0.0, 0.5, 0.4746], ["Ga", 0.1667, 0.8333, 0.4746], ["Ga", 0.0, 0.0, 0.4746], ["Ga", 0.1667, 0.3333, 0.4746], ["Ga", 0.3333, 0.6667, 0.4746], ["Ga", 0.3333, 0.1667, 0.4746], ["Ga", 0.5, 0.5, 0.4746], ["Ga", 0.6667, 0.8333, 0.4746], ["Ga", 0.5, 0.0, 0.4746], ["Ga", 0.6667, 0.3333, 0.4746], ["Ga", 0.8333, 0.6667, 0.4746], ["Ga", 0.8333, 0.1667, 0.4746], ["N", 0.1667, 0.6667, 0.4614], ["N", 0.3333, 1.0, 0.4614], ["N", 0.1667, 0.1667, 0.4614], ["N", 0.3333, 0.5, 0.4614], ["N", 0.5, 0.8333, 0.4614], ["N", 0.5, 0.3333, 0.4614], ["N", 0.6667, 0.6667, 0.4614], ["N", 0.8333, 1.0, 0.4614], ["N", 0.6667, 0.1667, 0.4614], ["N", 0.8333, 0.5, 0.4614], ["N", 0.0, 0.8333, 0.4614], ["N", 1.0, 0.3333, 0.4614], ["Ga", 0.1667, 0.6667, 0.4207], ["Ga", 0.3333, 1.0, 0.4207], ["Ga", 0.1667, 0.1667, 0.4207], ["Ga", 0.3333, 0.5, 0.4207], ["Ga", 0.5, 0.8333, 0.4207], ["Ga", 0.5, 0.3333, 0.4207], ["Ga", 0.6667, 0.6667, 0.4207], ["Ga", 0.8333, 1.0, 0.4207], ["Ga", 0.6667, 0.1667, 0.4207], ["Ga", 0.8333, 0.5, 0.4207], ["Ga", 0.0, 0.8333, 0.4207], ["Ga", 1.0, 0.3333, 0.4207], ["N", 0.0, 0.5, 0.4074], ["N", 0.1667, 0.8333, 0.4074], ["N", 0.0, 0.0, 0.4074], ["N", 0.1667, 0.3333, 0.4074], ["N", 0.3333, 0.6667, 0.4074], ["N", 0.3333, 0.1667, 0.4074], ["N", 0.5, 0.5, 0.4074], ["N", 0.6667, 0.8333, 0.4074], ["N", 0.5, 0.0, 0.4074], ["N", 0.6667, 0.3333, 0.4074], ["N", 0.8333, 0.6667, 0.4074], ["N", 0.8333, 0.1667, 0.4074], ["Ga", 0.0, 0.5, 0.3668], ["Ga", 0.1667, 0.8333, 0.3668], ["Ga", 0.0, 0.0, 0.3668], ["Ga", 0.1667, 0.3333, 0.3668], ["Ga", 0.3333, 0.6667, 0.3668], ["Ga", 0.3333, 0.1667, 0.3668], ["Ga", 0.5, 0.5, 0.3668], ["Ga", 0.6667, 0.8333, 0.3668], ["Ga", 0.5, 0.0, 0.3668], ["Ga", 0.6667, 0.3333, 0.3668], ["Ga", 0.8333, 0.6667, 0.3668], ["Ga", 0.8333, 0.1667, 0.3668], ["N", 0.1667, 0.6667, 0.3535], ["N", 0.3333, 1.0, 0.3535], ["N", 0.1667, 0.1667, 0.3535], ["N", 0.3333, 0.5, 0.3535], ["N", 0.5, 0.8333, 0.3535], ["N", 0.5, 0.3333, 0.3535], ["N", 0.6667, 0.6667, 0.3535], ["N", 0.8333, 1.0, 0.3535], ["N", 0.6667, 0.1667, 0.3535], ["N", 0.8333, 0.5, 0.3535], ["N", 0.0, 0.8333, 0.3535], ["N", 1.0, 0.3333, 0.3535], ["H", 0.3333, 1.0, 0.3323], ["H", 0.1667, 0.1667, 0.3323], ["H", 0.3333, 0.5, 0.3323], ["H", 0.5, 0.8333, 0.3323], ["H", 0.6667, 0.6667, 0.3323], ["H", 0.6667, 0.1667, 0.3323], ["H", 0.8333, 0.5, 0.3323], ["H", 0.0, 0.8333, 0.3323], ["H", 1.0, 0.3333, 0.3323], ["Ga", 0.9959, 0.5002, 0.9995], ["Ga", 0.1642, 0.8376, 0.0006], ["Ga", 0.996, 0.0012, 0.0003], ["Ga", 0.1681, 0.3398, 0.0006], ["Ga", 0.3346, 0.6683, 0.9996], ["Ga", 0.3374, 0.1712, 0.9998], ["Ga", 0.4995, 0.5, 0.0003], ["Ga", 0.6649, 0.8396, 0.0004], ["Ga", 0.4916, 0.9995, 0.9981], ["Ga", 0.6647, 0.3365, 0.9997], ["Ga", 0.8351, 0.6698, 0.0022], ["Ga", 0.833, 0.1693, 0.0013], ["N", 0.1655, 0.6674, 0.0115], ["N", 0.3323, 0.0024, 0.014], ["N", 0.1668, 0.1703, 0.0117], ["N", 0.334, 0.5038, 0.014], ["N", 0.4967, 0.8366, 0.0131], ["N", 0.5009, 0.3364, 0.0142], ["N", 0.6656, 0.6712, 0.0124], ["N", 0.8312, 0.0028, 0.0144], ["N", 0.662, 0.1656, 0.0115], ["N", 0.8329, 0.5, 0.0144], ["N", 0.9998, 0.8384, 0.0146], ["N", 0.9999, 0.3368, 0.0137], ["Ga", 0.1665, 0.6666, 0.0532], ["Ga", 0.3338, 0.0005, 0.0539], ["Ga", 0.167, 0.1671, 0.0532], ["Ga", 0.3337, 0.5007, 0.0541], ["Ga", 0.4994, 0.8342, 0.0536], ["Ga", 0.5003, 0.3337, 0.0541], ["Ga", 0.6662, 0.6673, 0.0536], ["Ga", 0.8332, 0.0001, 0.0543], ["Ga", 0.6651, 0.1661, 0.0531], ["Ga", 0.8333, 0.4994, 0.0542], ["Ga", 0.0004, 0.8344, 0.0544], ["Ga", 0.0002, 0.3341, 0.0541], ["N", 0.0, 0.5, 0.0672], ["N", 0.1667, 0.8333, 0.0672], ["N", 0.0, 0.0, 0.0672], ["N", 0.1667, 0.3333, 0.0672], ["N", 0.3333, 0.6667, 0.0672], ["N", 0.3333, 0.1667, 0.0672], ["N", 0.5, 0.5, 0.0672], ["N", 0.6667, 0.8333, 0.0672], ["N", 0.5, 0.0, 0.0672], ["N", 0.6667, 0.3333, 0.0672], ["N", 0.8333, 0.6667, 0.0672], ["N", 0.8333, 0.1667, 0.0672], ["Ga", 0.0, 0.5, 0.1078], ["Ga", 0.1667, 0.8333, 0.1078], ["Ga", 0.0, 0.0, 0.1078], ["Ga", 0.1667, 0.3333, 0.1078], ["Ga", 0.3333, 0.6667, 0.1078], ["Ga", 0.3333, 0.1667, 0.1078], ["Ga", 0.5, 0.5, 0.1078], ["Ga", 0.6667, 0.8333, 0.1078], ["Ga", 0.5, 0.0, 0.1078], ["Ga", 0.6667, 0.3333, 0.1078], ["Ga", 0.8333, 0.6667, 0.1078], ["Ga", 0.8333, 0.1667, 0.1078], ["N", 0.1667, 0.6667, 0.1211], ["N", 0.3333, 1.0, 0.1211], ["N", 0.1667, 0.1667, 0.1211], ["N", 0.3333, 0.5, 0.1211], ["N", 0.5, 0.8333, 0.1211], ["N", 0.5, 0.3333, 0.1211], ["N", 0.6667, 0.6667, 0.1211], ["N", 0.8333, 1.0, 0.1211], ["N", 0.6667, 0.1667, 0.1211], ["N", 0.8333, 0.5, 0.1211], ["N", 0.0, 0.8333, 0.1211], ["N", 1.0, 0.3333, 0.1211], ["Ga", 0.1667, 0.6667, 0.1618], ["Ga", 0.3333, 1.0, 0.1618], ["Ga", 0.1667, 0.1667, 0.1618], ["Ga", 0.3333, 0.5, 0.1618], ["Ga", 0.5, 0.8333, 0.1618], ["Ga", 0.5, 0.3333, 0.1618], ["Ga", 0.6667, 0.6667, 0.1618], ["Ga", 0.8333, 1.0, 0.1618], ["Ga", 0.6667, 0.1667, 0.1618], ["Ga", 0.8333, 0.5, 0.1618], ["Ga", 0.0, 0.8333, 0.1618], ["Ga", 1.0, 0.3333, 0.1618], ["N", 0.0, 0.5, 0.175], ["N", 0.1667, 0.8333, 0.175], ["N", 0.0, 0.0, 0.175], ["N", 0.1667, 0.3333, 0.175], ["N", 0.3333, 0.6667, 0.175], ["N", 0.3333, 0.1667, 0.175], ["N", 0.5, 0.5, 0.175], ["N", 0.6667, 0.8333, 0.175], ["N", 0.5, 0.0, 0.175], ["N", 0.6667, 0.3333, 0.175], ["N", 0.8333, 0.6667, 0.175], ["N", 0.8333, 0.1667, 0.175], ["Ga", 0.0, 0.5, 0.2157], ["Ga", 0.1667, 0.8333, 0.2157], ["Ga", 0.0, 0.0, 0.2157], ["Ga", 0.1667, 0.3333, 0.2157], ["Ga", 0.3333, 0.6667, 0.2157], ["Ga", 0.3333, 0.1667, 0.2157], ["Ga", 0.5, 0.5, 0.2157], ["Ga", 0.6667, 0.8333, 0.2157], ["Ga", 0.5, 0.0, 0.2157], ["Ga", 0.6667, 0.3333, 0.2157], ["Ga", 0.8333, 0.6667, 0.2157], ["Ga", 0.8333, 0.1667, 0.2157], ["N", 0.1667, 0.6667, 0.229], ["N", 0.3333, 1.0, 0.229], ["N", 0.1667, 0.1667, 0.229], ["N", 0.3333, 0.5, 0.229], ["N", 0.5, 0.8333, 0.229], ["N", 0.5, 0.3333, 0.229], ["N", 0.6667, 0.6667, 0.229], ["N", 0.8333, 1.0, 0.229], ["N", 0.6667, 0.1667, 0.229], ["N", 0.8333, 0.5, 0.229], ["N", 0.0, 0.8333, 0.229], ["N", 1.0, 0.3333, 0.229], ["H", 0.3333, 1.0, 0.2501], ["H", 0.1667, 0.1667, 0.2501], ["H", 0.3333, 0.5, 0.2501], ["H", 0.5, 0.8333, 0.2501], ["H", 0.6667, 0.6667, 0.2501], ["H", 0.6667, 0.1667, 0.2501], ["H", 0.8333, 0.5, 0.2501], ["H", 0.0, 0.8333, 0.2501], ["H", 1.0, 0.3333, 0.2501], ["O", 0.5404, 0.38, 0.9035], ["Al", 0.068, 0.1249, 0.6916], ["Al", 0.5975, 0.5819, 0.7017], ["O", 0.2217, 0.1669, 0.6714], ["O", 0.2924, 0.7251, 0.7256], ["Al", 0.612, 0.8803, 0.6959], ["Al", 0.4364, 0.0532, 0.7974], ["Al", 0.074, 0.4793, 0.8571], ["O", 0.9172, 0.2809, 0.8652], ["O", 0.5208, 0.5312, 0.619], ["O", 0.1255, 0.662, 0.8403], ["O", 0.7068, 0.1193, 0.7526], ["O", 0.9662, 0.1452, 0.6659], ["Zn", 0.9816, 0.8282, 0.636], ["O", 0.7255, 0.9726, 0.8628], ["Al", 0.498, 0.5007, 0.8915], ["O", 0.2727, 0.1596, 0.7232], ["Al", 0.6941, 0.9911, 0.8275], ["Al", 0.0317, 0.6986, 0.8651], ["O", 0.1165, 0.8869, 0.8658], ["O", 0.077, 0.3029, 0.7749], ["O", 0.4989, 0.2437, 0.6669], ["Al", 0.8564, 0.8505, 0.7234], ["O", 0.1659, 0.869, 0.9635], ["Al", 0.0986, 0.9854, 0.8935], ["Al", 0.3141, 0.8204, 0.6935], ["O", 0.8027, 0.0065, 0.9123], ["O", 0.8021, 0.4685, 0.757], ["O", 0.5062, 0.1997, 0.7724], ["Al", 0.255, 0.1926, 0.8011], ["O", 0.5106, 0.9449, 0.7093], ["O", 0.9536, 0.9782, 0.9629], ["Al", 0.4403, 0.2695, 0.745], ["O", 0.3777, 0.1629, 0.8215], ["O", 0.4296, 0.947, 0.7627], ["Al", 0.3229, 0.4451, 0.837], ["O", 0.467, 0.4737, 0.963], ["O", 0.0383, 0.481, 0.6244], ["O", 0.6586, 0.9446, 0.6621], ["Zn", 0.2039, 0.9783, 0.8334], ["O", 0.5189, 0.689, 0.7035], ["Al", 0.8303, 0.5089, 0.9489], ["Al", 0.1837, 0.2986, 0.7476], ["Al", 0.6587, 0.8653, 0.8926], ["Zn", 0.8017, 0.4413, 0.883], ["O", 0.1713, 0.3872, 0.9625], ["O", 0.8405, 0.1286, 0.6205], ["O", 0.5272, 0.4314, 0.7234], ["O", 0.8123, 0.6589, 0.619], ["O", 0.9769, 0.709, 0.7949], ["O", 0.3515, 0.4754, 0.9123], ["Al", 0.5104, 0.8514, 0.6377], ["O", 0.6342, 0.807, 0.6193], ["O", 0.6591, 0.3358, 0.6238], ["O", 0.0178, 0.9513, 0.7042], ["O", 0.9422, 0.8449, 0.9086], ["O", 0.9131, 0.8924, 0.7571], ["Zn", 0.9555, 0.5751, 0.682], ["O", 0.3739, 0.6712, 0.9608], ["Al", 0.1677, 0.9724, 0.721], ["O", 0.6772, 0.3671, 0.9622], ["Al", 0.6823, 0.6804, 0.6367], ["O", 0.3888, 0.7892, 0.6649], ["O", 0.3499, 0.6793, 0.619], ["Al", 0.3764, 0.1575, 0.6927], ["O", 0.8438, 0.1531, 0.8163], ["O", 0.1907, 0.281, 0.822], ["O", 0.867, 0.6645, 0.9655], ["O", 0.2359, 0.0191, 0.9156], ["Al", 0.5409, 0.0668, 0.7356], ["O", 0.6607, 0.8872, 0.9627], ["O", 0.1315, 0.8039, 0.6215], ["O", 0.9634, 0.4659, 0.96], ["O", 0.6206, 0.5511, 0.6659], ["O", 0.8532, 0.645, 0.864], ["Zn", 0.7186, 0.2815, 0.7741], ["Al", 0.0258, 0.2671, 0.8095], ["Al", 0.4018, 0.649, 0.7326], ["Zn", 0.8634, 0.1188, 0.7361], ["O", 0.4457, 0.9613, 0.959], ["O", 0.1886, 0.3194, 0.6222], ["Al", 0.1366, 0.7145, 0.8066], ["Zn", 0.9925, 0.2974, 0.6377], ["O", 0.3314, 0.1594, 0.6184], ["Zn", 0.2427, 0.5128, 0.7808], ["O", 0.3935, 0.5549, 0.808], ["O", 0.1499, 0.8703, 0.7504], ["O", 0.645, 0.6873, 0.8932], ["O", 0.6705, 0.5907, 0.7924], ["O", 0.0078, 0.2828, 0.9145], ["Al", 0.3421, 0.5045, 0.9475], ["O", 0.4532, 0.4352, 0.8564], ["O", 0.4973, 0.9853, 0.6195], ["O", 0.7696, 0.6752, 0.7142], ["O", 0.6906, 0.2994, 0.8571], ["O", 0.2824, 0.9646, 0.6963], ["O", 0.2838, 0.4774, 0.7407], ["O", 0.8111, 0.5516, 0.9157], ["Al", 0.3097, 0.0061, 0.9459], ["O", 0.268, 0.8953, 0.8053], ["O", 0.8697, 0.1764, 0.9632], ["O", 0.225, 0.4686, 0.8628], ["Al", 0.8234, 0.3002, 0.8335], ["Zn", 0.1819, 0.3318, 0.8935], ["O", 0.7671, 0.9412, 0.7152], ["Al", 0.4944, 0.8395, 0.9455], ["O", 0.1137, 0.0204, 0.7998], ["Al", 0.6465, 0.403, 0.6574], ["O", 0.3091, 0.2749, 0.7686], ["O", 0.827, 0.8401, 0.6538], ["Al", 0.0024, 0.3351, 0.9474], ["O", 0.5124, 0.834, 0.9109], ["Al", 0.8067, 0.6851, 0.8956], ["Al", 0.1934, 0.1638, 0.6351], ["O", 0.0515, 0.2059, 0.7223], ["Al", 0.2635, 0.7985, 0.7558], ["O", 0.7799, 0.394, 0.8078], ["Al", 0.8268, 0.001, 0.6468], ["O", 0.3737, 0.1687, 0.9628], ["Zn", 0.3447, 0.5072, 0.6283], ["O", 0.1339, 0.6938, 0.6789], ["O", 0.7779, 0.4399, 0.6833], ["O", 0.0197, 0.4128, 0.8225], ["Al", 0.801, 0.5478, 0.7896], ["O", 0.5095, 0.1903, 0.72], ["Zn", 0.4891, 0.1424, 0.6338], ["Zn", 0.5072, 0.3363, 0.941], ["O", 0.1968, 0.6581, 0.7789], ["Zn", 0.9946, 0.8382, 0.9461], ["Zn", 0.5865, 0.9163, 0.7766], ["Al", 0.8279, 0.0116, 0.948], ["O", 0.0374, 0.0231, 0.6204], ["Zn", 0.1887, 0.682, 0.6403], ["Al", 0.9111, 0.1466, 0.8872], ["O", 0.6513, 0.8425, 0.8072], ["O", 0.0139, 0.5488, 0.8837], ["Zn", 0.7342, 0.4746, 0.7227], ["O", 0.5108, 0.7205, 0.7618], ["Zn", 0.5306, 0.311, 0.8482], ["Al", 0.0277, 0.8736, 0.7778], ["O", 0.0668, 0.1243, 0.8837], ["O", 0.5715, 0.036, 0.8128], ["Al", 0.5683, 0.668, 0.7932]]}, "definitions": "The barrier for holes is the channel's valence edge less the insulator's, and that for electrons is the insulator's conduction edge less the channel's. By our own rule, the glass's valence edge passes over one filled level for every 20 anions, which in oxides usually puts it 0.2 to 0.7 eV under the highest, and with nitrogen can put it further. Its conduction edge passes over up to as many empty levels that are spread over fewer than ten atoms.", "run_times": ["r²SCAN and HSE06 on the channel's crystal (4 atoms): 11 s on 16 vCPUs (Intel Xeon).", "melt, quench and vibrations of the glass with PET-MAD, 6 runs (127 atoms): 2,725 to 2,866 s each on 4 vCPUs (AMD EPYC).", "r²SCAN relaxation of the glass in the DFT code, 6 runs (127 atoms): 168 to 658 s each on 16 vCPUs (AMD EPYC, Intel Xeon).", "levels of the glass in the DFT code, once with HSE06 and twice with dielectric-dependent PBE0, 6 runs (127 atoms): 252 to 1,050 s each on 16 vCPUs (AMD EPYC, Intel Xeon).", "melt and quench of the insulator on the channel with PET-MAD, 10 runs (311 atoms): 808 to 1,613 s each on 16 vCPUs (AMD EPYC, Intel Xeon).", "r²SCAN relaxation of the stack in the DFT code, 10 runs (401 atoms): 300 to 1,092 s each on 16 vCPUs (AMD EPYC, Intel Xeon)."]}